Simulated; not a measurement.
{"formula": "Na2CaP2O7", "space_group": "P-1", "property": "surface energy and band edges", "of": {"face": "(0 0 1)", "termination": "NaO, with O at 0.94 Å beneath it as cut"}, "method": {"name": "r²SCAN on a slab, with HSE06 for the band edges that are marked so", "program": "dft", "known_error": "In our tests on ten faces, ionisation energies were on average 0.4 eV off in HSE06 and 0.8 in r²SCAN, and up to 1.1 and 1.7 too low (MgO), and seven faces' affinities 0.3 and 0.4 eV off on average, and up to 0.9 and 1.2; the surface energy is untested."}, "notes": ["The band edges are the crystal's own, and leave out the face's states in the gap.", "The cut breaks 15.7 Na–O (2.50 to 2.94 Å) and 5.2 Ca–O (2.32 Å) bonds per nm², for the two new faces together.", "The slab is bare and stoichiometric. A learned potential (PET-OMat) chose its cut and starting positions, from which r²SCAN relaxed it, with its middle held. A reconstruction may have been missed.", "The remaining notes are on the crystal's structure and ground state.", "The gap in r²SCAN is typically 20 to 30% too narrow, by our tests."], "caution": "Some of these results are doubtful; see the notes after them.", "structure": {"cell": {"a": 5.393, "b": 7.084, "c": 8.847, "alpha": 68.86, "beta": 89.38, "gamma": 89.13}, "sites": [["Na", "2i", 0.2366, 0.3695, 0.0524], ["Na", "2i", 0.27, 0.2948, 0.4844], ["Ca", "2i", 0.2339, 0.7499, 0.2172], ["P", "2i", 0.2474, 0.6179, 0.6727], ["P", "2i", 0.2914, 0.9286, 0.8102], ["O", "2i", 0.0113, 0.4473, 0.2618], ["O", "2i", 0.1592, 0.1323, 0.7488], ["O", "2i", 0.1656, 0.7695, 0.9535], ["O", "2i", 0.2722, 0.8531, 0.6563], ["O", "2i", 0.2825, 0.6294, 0.4989], ["O", "2i", 0.4329, 0.0546, 0.1639], ["O", "2i", 0.4554, 0.5021, 0.7845]], "relaxed_in": "r²SCAN", "starting_structure": "a measured one from the Crystallography Open Database", "slab": {"atoms": 72, "thickness_A": 24.8, "surface_cell": {"a": 5.39, "b": 7.08, "gamma": 89.1}}}, "values": {"surface_energy_J_per_m2": 0.53, "ionisation_energy_eV": 6.85, "electron_affinity_eV": 1.04, "ionisation_energy_hse06_eV": 7.7, "electron_affinity_hse06_eV": 0.78, "gap_at_face_eV": 5.25, "filled_surface_states_above_valence_top_eV": 0.46, "empty_surface_states_below_conduction_bottom_eV": 0.1, "tensile_surface_stress_averaged_over_directions_N_per_m": 0.2, "outer_atoms_move_out_from_slab_middle_A": {"Na": -0.24, "O": 0.04}}, "ground_state": {"method": "r²SCAN", "program": "dft", "energy_above_hull_meV_per_atom": 1, "magnetic_order": "none"}, "notes_on_the_results": {"notes": ["The lowest of the face's empty states lies only 1.14 eV under the vacuum level, and so may reach well outside the face.", "Another cut of this face, which the learned potential puts about as low or lower, wasn't calculated to the end or failed a check."]}, "run_times": {"this_property": ["The learned potential PET-OMat, first guess at the structure, which DFT may not use (24 atoms): 13 s on 4 vCPUs (AMD EPYC).", "The learned potential PET-OMat, screening and relaxations of candidate slabs, 4 runs (at most 128 atoms): from 3.4 min (1 face) to 20 min (16 faces) on 16 vCPUs (Intel Xeon), summing to 34 min.", "r²SCAN relaxation in a fixed cell, 6 runs (cell with vacuum): from 28 s (48 atoms, 9 k-points, 5 steps) to 51 s (72 atoms, 6 k-points, 10 steps) on 16 vCPUs (Intel Xeon), summing to 3.8 min.", "r²SCAN single point, 10 runs: from 6 s (24 atoms, 48 k-points) to 45 s (72 atoms, 12 k-points, cell with vacuum) on 16 vCPUs, summing to 3.6 min.", "r²SCAN single point (24 atoms, 36 k-points): 21 s on 4 vCPUs (Intel Xeon).", "r²SCAN single point with band energies, 2 runs (72 atoms, 12 k-points, cell with vacuum): 65 s (bands at 22 k-points) and 2.4 min (bands at 29 k-points) on 16 vCPUs (Intel Xeon).", "r²SCAN single point with band energies, 2 runs (24 atoms, bands at 1 k-point): 11 s (18 k-points) and 12 s (24 k-points) on 4 vCPUs (Intel Xeon).", "HSE06 single point with band energies (24 atoms, 18 k-points, bands at 3 k-points): 19 s on 16 vCPUs (Intel Xeon).", "HSE06 single point, 2 runs (48 atoms, 6 k-points, cell with vacuum): 89 to 91 s each on 16 vCPUs (Intel Xeon).", "Together these used 13 vCPU-hours.", "These runs were for 4 cuts of its faces together."]}}